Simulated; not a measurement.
{"property": "formation energy and charge levels of a defect in a 2D semiconductor or insulator", "host": "monolayer MoSe₂ (2H)", "formula": "MoSe2", "defect": "an adatom of Br", "symbol": "Br_ad", "series": ["Adatoms on monolayer MoSe₂, with what is put in changing", "Monolayers with Br as an adatom, with the host changing"], "method": "Plane-wave PAW DFT in our DFT code, on a free-standing monolayer that repeats only in its plane, with no symmetry and no vibrations. r²SCAN+rVV10 made 77 rough relaxations in a cell of 48 sites at one k-point, from different sites, remade bonds, random moves and net spins, and from the lowest neutral shapes among 120 relaxations in the learned potential PET-MAD and in another. r²SCAN+rVV10 relaxed the lowest few at each charge in the main cell of 108 sites at Γ, and HSE06, which has no dispersion here, relaxed the lowest few of those, and each charge's shape at the next. r²SCAN+rVV10 also tried HSE06's lowest. rev-vdW-DF2 relaxed only r²SCAN+rVV10's lowest, or failing that HSE06's. Each of these three functionals has its own lattice, which is held. Forces were brought under 0.025 eV/Å. The charges from −2 to +2 were tried. The screened hybrid is a single point on HSE06's structure. It is r²SCAN with a share of exact exchange that follows the sheet's calculated screening, from 6% at short range to 100% at long range. Spin–orbit coupling is only in the values that name it, which are single points with any moment along the normal. Each listed charge's lowest state in the main cell was tested by our DFT code's search for lower electronic states. A charged cell is corrected to a lone defect by our own form of the dielectric-slab correction (after Komsa and others, Phys. Rev. X 4, 031044), with r²SCAN+rVV10's static polarisabilities and the far atoms' potentials.", "lab_check_and_known_error": "This kind missed its lab check for levels, sites and ionisation energies, and passed it for the type of doping. The levels were measured by tunnelling in Mo and W dichalcogenides on substrates, while these sheets are free, and are themselves uncertain by 0.1 to 0.35 eV. With spin–orbit shifts added, HSE06's one-electron levels missed 21 measured depths by 0.30 eV on average (14% of the gap, against a mark of 10%), mostly by being shallower, and ordered 87% of clearly different pairs rightly. Its charge transition levels missed 12 by 0.29 eV (15%), the screened hybrid's by 0.27 (14%), and both ordered only 55% rightly. HSE06 had the measured type of doping in 24 of 26 cases, and the site, shape or spin in 10 of 14, some of them measured on thicker crystals, and two hosts' ionisation energies missed by 3% on average. Before doubtful measurements were set aside those were 25 of 29, 10 of 15 and, for three hosts, 6%. No formation energy was checked against a measurement. In r²SCAN+rVV10, and mostly in Mo and W dichalcogenides, a cell about twice as large moved formation energies and levels by 0.02 eV on average (under 1% of the mean energy or gap), though a shallow carrier's can move by 0.2. In that functional VASP repeated 49 formation energies to 0.02 eV on average (0.7% of their mean size), and 99 levels to under 0.01 eV (0.3% of the gap). In 59 cases from across this kind, a search with three times the starts found an HSE06 state that was over 0.1 eV lower (4% of a typical gap) at 10 of 195 charges, by up to 0.85 eV, though at none in a Mo or W dichalcogenide.", "definitions": "A defect counts as named while its guests stay near their sites and no other atom leaves its own by most of a bond. Other defects of the same atoms, such as swaps, weren't searched in full. Charge transition levels are thermodynamic, between the lowest shapes and spins found at each charge, and include the weakly screened energy of charging a sheet in vacuum. Of the band gaps, only the screened hybrid's and G₀W₀'s have that energy too, so a level just beyond another method's edge (a negative depth) can be inside a free sheet's gap. The screened hybrid's depths can be a few tenths of an eV too large, as its gap is mostly wider than G₀W₀'s and lacks spin–orbit coupling. A substrate or a dielectric would narrow the gap, and make donors and acceptors shallower. A carrier spreads over the cell if its mean weight on the outer half of the atoms is over 60% of that on all. A charge that is only such a carrier isn't counted, and a method that doesn't hold a charge has no value for its levels. A defect that is positive at mid-gap acts as a donor, and one that is negative as an acceptor, while a neutral one may still be a deep trap. There two charges are given where a level lies within 0.1 eV, and a neutral defect's spread carrier counts as given up. The screening length is 2π times the in-plane polarisability. One-electron levels are Kohn–Sham eigenvalues above that method's valence band, aligned by the far atoms with no charge correction. They're among the ten bands on either side of the last filled one, less those that spread over the cell. Without spin or spin–orbit coupling each holds two electrons. HSE06's solid reservoirs have r²SCAN+rVV10's cells, which are scaled to its own minimum unless they hold layers, chains or molecules. In a limit that is rich in one of the host's elements, the monolayer sets the other's, and no further compound is considered. A method in which the monolayer is unstable against its elements has no such limits. Heights count from the bent sheet, and nearest atoms are in Å from the defect's middle, with z along the normal. Moments are Hirshfeld's. A small v is a vacancy.", "notes": ["At the charge +2, r²SCAN+rVV10 didn't hold a further hole at the defect.", "At the charge -2, r²SCAN+rVV10 didn't hold a further electron at the defect.", "In HSE06 the charge +1 is stable over less than 0.15 eV, which is within the method's error."], "host_values": {"lattice_constants_Å": {"HSE06": [3.281], "r²SCAN+rVV10": [3.304], "rev-vdW-DF2": [3.304]}, "bonds_in_HSE06_Å": {"Mo–Se": [2.51]}, "band_gap_eV": {"HSE06": 1.98, "screened hybrid": 2.44, "r²SCAN+rVV10": 1.57, "rev-vdW-DF2": 1.49, "r²SCAN+rVV10 with spin–orbit coupling": 1.46, "G₀W₀ from r²SCAN, on HSE06's structure": 2.18}, "valence_band_from_the_vacuum_eV": {"HSE06": -5.72, "screened hybrid": -5.99, "r²SCAN+rVV10": -5.58, "rev-vdW-DF2": -5.53, "r²SCAN+rVV10 with spin–orbit coupling": -5.48}, "static_screening_length_in_r²SCAN+rVV10_Å": 49.5, "carriers_trapped_by_the_perfect_sheet": {"about": "In the same cells and methods, the sheet with no defect was searched for a pair of holes or of electrons that traps itself, from joined atoms and broken bonds, and in HSE06 for a single carrier, from a few distortions. A positive depth means that they are lower trapped than in the band, and a negative one that the state is metastable. No barrier to trapping was calculated, and none of this was checked against a measurement.", "states": [{"carriers": "an electron", "structure_in_HSE06": "No bond is made or broken. The largest moment is 0.53 μB, on Mo.", "transition": "(0/-1)", "below_the_conduction_band_eV": {"HSE06": -0.29, "screened hybrid": -0.07}}]}, "formation_energy_eV_per_formula_unit": {"HSE06": -2.31, "r²SCAN+rVV10": -2.05, "rev-vdW-DF2": -1.85}}, "formation_energy_when_neutral_eV": {"from solid Br (Cmce)": {"HSE06": 0.63, "r²SCAN+rVV10": 0.61, "rev-vdW-DF2": 0.59}}, "energy_released_as_the_free_neutral_atom_joins_the_sheet_eV": {"HSE06": 0.54, "r²SCAN+rVV10": 0.86, "rev-vdW-DF2": 0.96}, "charge_with_the_Fermi_level_at_mid_gap": {"HSE06": "0 or -1", "screened hybrid": "0 or -1", "r²SCAN+rVV10": "0 or -1", "rev-vdW-DF2": "0 or -1"}, "charges_stable_within_the_gap": {"HSE06": [1, 0, -1], "screened hybrid": [1, 0, -1]}, "charge_transition_levels": [{"transition": "(+1/0)", "from_the_vacuum_eV": {"HSE06": -5.64, "screened hybrid": -5.7, "r²SCAN+rVV10": -5.66, "rev-vdW-DF2": -5.68, "r²SCAN+rVV10 with spin–orbit coupling": -5.66}, "above_the_valence_band_eV": {"HSE06": 0.08, "screened hybrid": 0.28, "r²SCAN+rVV10": -0.08, "rev-vdW-DF2": -0.15, "r²SCAN+rVV10 with spin–orbit coupling": -0.18}, "below_the_conduction_band_eV": {"HSE06": 1.89, "screened hybrid": 2.15, "r²SCAN+rVV10": 1.65, "rev-vdW-DF2": 1.64, "r²SCAN+rVV10 with spin–orbit coupling": 1.64}}, {"transition": "(0/-1)", "from_the_vacuum_eV": {"HSE06": -4.67, "screened hybrid": -4.72, "r²SCAN+rVV10": -4.75, "rev-vdW-DF2": -4.86, "r²SCAN+rVV10 with spin–orbit coupling": -4.74}, "above_the_valence_band_eV": {"HSE06": 1.05, "screened hybrid": 1.27, "r²SCAN+rVV10": 0.83, "rev-vdW-DF2": 0.67, "r²SCAN+rVV10 with spin–orbit coupling": 0.74}, "below_the_conduction_band_eV": {"HSE06": 0.92, "screened hybrid": 1.17, "r²SCAN+rVV10": 0.74, "rev-vdW-DF2": 0.82, "r²SCAN+rVV10 with spin–orbit coupling": 0.73}}], "agreement_of_the_methods": "HSE06, r²SCAN+rVV10 and rev-vdW-DF2 agree on the sign of the formation energy from the elements, and span 0.04 eV, or 6% of the largest. HSE06, screened hybrid, r²SCAN+rVV10 and rev-vdW-DF2 agree on its charge at mid-gap, though a level lies close to there. From the vacuum, the 4 functionals' (+1/0) levels span 0.06 eV, or 3% of HSE06's gap. From the vacuum, the 4 functionals' (0/-1) levels span 0.19 eV, or 10% of HSE06's gap.", "states": [{"charge": 1, "method": "HSE06", "net_spin_μB": 0, "structure": "One Br lies 2.16 Å beyond the sheet's outer plane of atoms, in line with a site of Se along the normal, with 1 Se at 2.32 Å.", "Bader_charges_e": ["Br -0.12"], "one_electron_levels_in_the_gap_eV": {"HSE06": ["1.08: empty, 40% on Se, 31% on Mo, 30% on Br"], "r²SCAN+rVV10 with spin–orbit coupling": ["0.51 (×2): empty"]}, "charge_correction_eV": 0.75, "nearest_atoms": ["Br 0.00 0.00 3.82", "Se 0.00 0.00 1.50", "Se -1.66 -2.88 1.67", "Se -3.32 0.00 1.67", "Se -1.66 2.88 1.67", "Se 1.66 -2.88 1.68", "Se 1.66 2.88 1.68", "Se 3.33 0.00 1.68"]}, {"charge": 0, "method": "HSE06", "net_spin_μB": 1, "structure": "One Br lies 2.68 Å beyond the sheet's outer plane of atoms, in line with a site of Se along the normal, with 1 Se at 2.72 Å.", "largest_moments_μB": ["Br 0.56", "Se 0.17"], "Bader_charges_e": ["Br -0.30"], "one_electron_levels_in_the_gap_eV": {"HSE06": ["1.09: down, empty, 47% on Br, 29% on Se, 24% on Mo"], "r²SCAN+rVV10 with spin–orbit coupling": ["0.62: empty"]}, "nearest_atoms": ["Br 0.00 0.00 4.33", "Se -0.04 -0.05 1.61", "Se 1.61 2.80 1.66", "Se 3.26 -0.05 1.66", "Se -1.68 2.80 1.66", "Se 1.61 -2.90 1.66", "Se -3.33 -0.05 1.66", "Se -1.68 -2.90 1.66"]}, {"charge": -1, "method": "HSE06", "net_spin_μB": 0, "structure": "One Br lies 2.66 Å beyond the sheet's outer plane of atoms, in a hollow, with 3 Se at 3.25 Å. No covalent bond's length joins the Br to the sheet.", "Bader_charges_e": ["Br -0.69"], "one_electron_levels_in_the_gap_eV": {"HSE06": ["0.28 (×2): filled, 84% on Br, 9% on Se, 6% on Mo", "0.47: filled, 60% on Br, 20% on Mo, 20% on Se"], "r²SCAN+rVV10 with spin–orbit coupling": ["0.08 (×2): filled", "0.40 (×2): filled", "0.46 (×2): filled"]}, "charge_correction_eV": 0.98, "nearest_atoms": ["Br 0.00 0.00 4.32", "Se 0.00 -1.89 1.68", "Se 1.64 0.95 1.68", "Se -1.64 0.95 1.68", "Se 3.28 -1.89 1.66", "Se -3.28 -1.89 1.66", "Se 0.00 3.79 1.66", "Mo 1.63 -0.94 0.02", "Mo -1.63 -0.94 0.02", "Mo 0.00 1.89 0.02"], "next_states_found": [{"higher_by_eV": {"HSE06": 0.11}, "net_spin_μB": 0, "structure": "One Br lies 2.79 Å beyond the sheet's outer plane of atoms, in line with a site of Mo along the normal, with 3 Se at 3.35 Å. No covalent bond's length joins the Br to the sheet."}]}], "lowest_neutral_shapes_of_the_search": [{"method": "r²SCAN+rVV10, roughly, in the small cell", "above_the_lowest_eV": 0.0, "net_spin_μB": 1, "structure": "One Br lies 2.63 Å beyond the sheet's outer plane of atoms, in line with a site of Se along the normal, with 1 Se at 2.69 Å."}, {"method": "r²SCAN+rVV10, roughly, in the small cell", "above_the_lowest_eV": 0.18, "net_spin_μB": 1, "structure": "One Br lies 2.62 Å beyond the sheet's outer plane of atoms, in a hollow, with 3 Se at 3.21, 3.23 and 3.27 Å."}], "run_times": ["r²SCAN+rVV10 single point in our DFT code (48 atoms): 16 s on 4 vCPUs (AMD EPYC).", "r²SCAN+rVV10 rough relaxations of the search, up to eight in turn, in our DFT code, 17 runs (49 atoms): 88 to 16,226 s each on 4 vCPUs (AMD EPYC, Intel Xeon).", "relaxations with a learned potential, and not DFT (49 atoms): 4 s on one shared H100.", "relaxations with the learned potential PET-MAD, and not DFT (49 atoms): 83 s on 16 vCPUs (AMD EPYC).", "r²SCAN+rVV10 single point in our DFT code, 5 runs (108 to 109 atoms): 37 to 127 s each on 16 vCPUs (AMD EPYC, AMD EPYC 9755, Intel Xeon 6975P-C).", "r²SCAN+rVV10 relaxation in our DFT code, 9 runs (109 atoms): 83 to 7,892 s each on 16 vCPUs (AMD EPYC, AMD EPYC 9755, Intel Xeon, Intel Xeon 6975P-C).", "HSE06 single point in our DFT code (108 atoms): 18 s on one H200.", "HSE06 relaxation in our DFT code, 9 runs (109 atoms): 13 to 41 s each on one H100.", "HSE06 search for a lower electronic state in our DFT code, 3 runs (109 atoms): 37 to 72 s each on one H100.", "r²SCAN+rVV10 search for a lower electronic state in our DFT code, 3 runs (109 atoms): 343 to 672 s each on 16 vCPUs (AMD EPYC 9755).", "screened hybrid single point in our DFT code (108 atoms): 23 s on one H200.", "screened hybrid single point with a search for a lower electronic state in our DFT code, 3 runs (109 atoms): 42 to 91 s each on one H100.", "rev-vdW-DF2 single point in our DFT code (108 atoms): 30 s on 16 vCPUs (AMD EPYC).", "rev-vdW-DF2 relaxation with a search for a lower electronic state in our DFT code, 3 runs (109 atoms): 96 to 256 s each on 16 vCPUs (AMD EPYC 9755).", "r²SCAN+rVV10 spin–orbit single point in our DFT code (108 atoms): 14 s on one H200.", "r²SCAN+rVV10 spin–orbit single point with a search for a lower electronic state in our DFT code, 3 runs (109 atoms): 20 to 34 s each on one H100."]}